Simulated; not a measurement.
{"formula": "AgSeCl4", "space_group": "C2/c", "property": "magnetic ground state among collinear orders", "method": {"name": "r²SCAN+rVV10", "program": "dft", "known_error": "On insulators without a U in our tests, it told rightly whether a magnet has a net moment or is an antiferromagnet in 124 of 135, missed measured ordered moments by 0.4 μB on average, and gave an order to 9 of 22 that really have none. Its competing phases and elements may have used any of our builds. Put on one zero, their energies agreed within 0.13 meV per atom in nine of ten, but about one magnetic run in fifty ended in another state."}, "notes": ["The moments are spins alone, and a site's is that within a sphere whose radius is about 0.4 of its atom's shortest bond.", "A label such as Cl1 counts that element's sites, in the structure's order."], "caution": "Some of these results are doubtful; see the notes after them.", "values": {"magnetic_order": "antiferromagnetic", "kind_of_order_is_decided_in_this_method": true, "net_moment_μB_per_formula_unit": 0.0, "site_moments_μB": {"Ag": [0.05, -0.05], "Se": [0.25, -0.25], "Cl1": [0.05, -0.05], "Cl2": [0.04, -0.04]}, "list_of_orders": [{"order": "the ground state's order (spins opposed in all of the Se–Se pairs at 4.15 Å and all at 5.76 Å)", "energy_meV_per_magnetic_atom": -26}, {"order": "spins opposed in all of the Se–Se pairs at 4.15 Å and none at 5.76 Å", "energy_meV_per_magnetic_atom": -24}, {"order": "spins opposed in all of the Se–Se pairs at 4.15 Å and half at 5.76 Å", "energy_meV_per_magnetic_atom": -24}, {"order": "parallel spins (0.1 μB on Se)", "energy_meV_per_magnetic_atom": 0}]}, "structure": {"cell": {"a": 7.62, "b": 13.808, "c": 6.717, "beta": 121.7}, "sites": [["Ag", "4e", 0, 0.1805, 0.25], ["Se", "4e", 0, 0.6686, 0.25], ["Cl", "8f", 0.2068, 0.1939, 0.7124], ["Cl", "8f", 0.217, 0.4446, 0.749]], "relaxed_in": "r²SCAN+rVV10", "starting_structure": "a calculated one from the Alexandria database"}, "ground_state": {"method": "r²SCAN+rVV10", "program": "dft", "energy_above_hull_meV_per_atom": 83}, "notes_on_the_results": {"notes": ["By their coarse meshes of k-points, the list's energies can be several meV off.", "Spins are opposed in all of the Se–Se pairs at 4.17 Å and in all at 5.74 Å. The spins form alternating (001) layers, 2.9 Å apart.", "This is the lowest state found from 12 collinear starts. The list's distances and energies, per Se, are from rougher runs with fewer k-points, on the structure relaxed from parallel spins. With the two compared states relaxed and with the full k-points, this state lies 29 meV per Se below parallel spins.", "In r²SCAN+rVV10, a gap as narrow as this crystal's is often half the real one, or less."]}}